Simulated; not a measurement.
{"formula": "MgFeIr4Ga2", "space_group": "P4/mmm", "property": "electric field gradients and quadrupole couplings", "method": {"name": "r²SCAN", "program": "dft", "known_error": "These runs use the DFT code's usual PAW data, as the ground state did."}, "notes": ["The gradients are for atoms at rest. Vzz is the tensor's principal value of largest size. A coupling is the size of eQVzz/h, for the isotope's tabulated quadrupole moment Q (Stone, IAEA, INDC(NDS)-0833, 2021). A site's number counts its element's sites in the structure's order.", "Spin–orbit coupling is left out, which can move the gradients at and beside Ir. In our tests it moved some heavy elements' by next to nothing, and Bi's in Bi₂Se₃ by over half.", "The gradients are those of the magnetic state, whose order, uneven filling of the orbitals or slight distortion can give a site a gradient or an asymmetry that the structure's symmetry forbids. Where it makes a site's atoms differ, the largest is given. An NQR line leaves out the hyperfine field of that order, which would split it.", "The remaining notes are on the crystal's structure and ground state.", "r²SCAN can give a metal moments that are too large, or that the real one lacks, and can choose the wrong order."], "caution": "Some of these results are doubtful; see the notes after them.", "structure": {"cell": {"a": 4.276, "c": 6.046}, "sites": [["Mg", "1a", 0, 0, 0], ["Fe", "1d", 0.5, 0.5, 0.5], ["Ir", "4i", 0, 0.5, 0.257], ["Ga", "1b", 0, 0, 0.5], ["Ga", "1c", 0.5, 0.5, 0]], "relaxed_in": "r²SCAN", "starting_structure": "a calculated one from the Open Quantum Materials Database"}, "values": {"sites": {"Mg": {"Vzz_1e21_V_per_m2": -0.09, "asymmetry": 0.0, "isotope": "25Mg", "quadrupole_coupling_size_MHz": 0.41, "highest_NQR_line_MHz": 0.123}, "Fe": {"Vzz_1e21_V_per_m2": 0.8, "asymmetry": 0.0}, "Ir": {"Vzz_1e21_V_per_m2": -1.05, "asymmetry": 0.65, "Vzz_axis": "along c", "isotope": "191Ir", "quadrupole_coupling_size_MHz": 20.7, "highest_NQR_line_MHz": 11.0}, "Ga1": {"Vzz_1e21_V_per_m2": -0.56, "asymmetry": 0.0, "isotope": "69Ga", "quadrupole_coupling_size_MHz": 2.31, "highest_NQR_line_MHz": 1.16}, "Ga2": {"Vzz_1e21_V_per_m2": 0.66, "asymmetry": 0.0, "isotope": "69Ga", "quadrupole_coupling_size_MHz": 2.75, "highest_NQR_line_MHz": 1.37}}}, "ground_state": {"method": "r²SCAN", "program": "dft", "energy_above_hull_meV_per_atom": 0, "magnetic_order": "ferromagnetic"}, "notes_on_the_results": {"notes": ["At Ir, a coarser mesh of k-points changes the gradient by 14%.", "By Löwdin's projections in the DFT code, Ir's d orbitals hold 8.23 electrons, and dxy + dx²−y² − (dxz + dyz)/2 − dz² is −0.01, with z along the axis of Vzz. These counts move charge from anions to cations, so they compare only between sites with like neighbours, and to about 0.03 electron. A positive imbalance makes Vzz more positive, but uneven p orbitals, which aren't counted, often outweigh it.", "The gradient at Ir is less sure than the known error says.", "At Mg, Fe, Ga1 and Ga2, a coarser mesh of k-points may change the gradient by up to a quarter, or by 0.04 × 10²¹ V/m² where it is small."]}, "run_times": {"this_property": ["r²SCAN single point with electric field gradients (8 atoms, 3,528 k-points, spin-polarised): 84 s on 16 vCPUs (Intel Xeon).", "r²SCAN single point with electric field gradients on a coarser k-mesh as a check (8 atoms, 1,694 k-points, spin-polarised): 79 s on 4 vCPUs (Intel Xeon).", "r²SCAN single point (8 atoms, 768 k-points, spin-polarised): 71 s on 4 vCPUs (AMD EPYC).", "Together these used 32 vCPU-minutes."]}}